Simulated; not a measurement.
{"formula": "Ca2MgRh4As3", "space_group": "P-4m2", "property": "orbital make-up of the electronic states", "method": {"name": "r²SCAN, with Löwdin's projections of the states", "program": "our DFT code", "known_error": "In our tests on 61 crystals, our DFT code and VASP agreed within 0.05 eV on a centre and 1 point on a share nine times in ten, but another choice of orbitals often changes a share by 10 to 60% of itself, and typically moves a centre by 0.1 eV, or by 0.3 for an early metal's d and 0.7 for a metal's p."}, "notes": ["Our DFT code projects the states on free atoms' orbitals, made orthogonal by Löwdin's method, and our own script averages over energy, so counts and shares are approximate.", "A shell's centre is the mean energy of the middle 80% of its filled states, over all its element's atoms, and its marks are the means around their 10% and 90% points. Its count includes its share of the bonds, so a formally empty shell has one too.", "Energies are from the Fermi level, and states are counted down to −12 eV, or −17 for As 4s and As 4p. A shell may have gaps between its marks, so its centre is a mean and needn't be a level. Weight in a distant band can pull a mark far out, and the centre too.", "Densities of states are of both spins, and are converged to about 5%, except beside narrow peaks and in dips. Those at the Fermi level are averaged over about 0.1 eV, so beside a steep edge they take in its tail.", "The rest of the states lies in shells that aren't named, such as most elements' outer s, or in no orbital, as between the atoms. Most metals' empty p shells aren't projected on, so their neighbours' counts and shares take in part of that weight.", "The empty d shell of Ca is projected on for the shares, and not for the counts.", "The d shell of Ca is wide enough to take in part of the neighbours' states, so its weight at the Fermi level can be too high."], "values": {"filled_shells": {"Rh 4d": {"electrons_per_atom": 8.5, "centre_eV": -2.67, "lower_mark_eV": -5.0, "upper_mark_eV": -1.1}, "As 4s": {"electrons_per_atom": 1.6, "centre_eV": -12.03, "lower_mark_eV": -12.6, "upper_mark_eV": -7.5}, "As 4p": {"electrons_per_atom": 3.8, "centre_eV": -4.31, "lower_mark_eV": -5.9, "upper_mark_eV": -0.9}}, "states_at_the_fermi_level_per_eV_per_atom": 0.59, "mean_states_per_eV_per_atom_in_ranges_from_the_fermi_level": {"−1.5 to 0 eV": 0.53, "−0.3 to 0 eV": 0.62, "0 to 0.3 eV": 0.37, "0 to 1.5 eV": 0.46}, "shares_at_the_fermi_level_percent": {"Rh 4d": 45, "As 4p": 31, "Ca 3d": 13, "As 4s": 1, "the rest": 10}, "states_at_the_fermi_level_per_eV_per_atom_of_its_element": {"Ca 3d": 0.39, "Rh 4d": 0.67, "As 4s": 0.022, "As 4p": 0.6}}, "structure": {"cell": {"a": 4.091, "c": 10.648}, "sites": [["Ca", "2g", 0, 0.5, 0.2539], ["Mg", "1a", 0, 0, 0], ["Rh", "1c", 0.5, 0.5, 0.5], ["Rh", "1d", 0, 0, 0.5], ["Rh", "2g", 0, 0.5, 0.8554], ["As", "1b", 0.5, 0.5, 0], ["As", "2g", 0, 0.5, 0.6321]], "relaxed_in": "r²SCAN", "starting_structure": "a calculated one from the Alexandria database"}, "ground_state": {"method": "r²SCAN", "program": "our DFT code", "energy_above_hull_meV_per_atom": 39, "magnetic_order": "none"}, "notes_on_the_results": {"notes": ["Within 1.5 eV of the Fermi level the density of states, per eV and atom and averaged over about 0.1 eV, is highest (0.89) at −1.35 eV. It stays above half of that from −2.63 to −1.12 eV, which reaches beyond those 1.5 eV. Within 1.5 eV of the Fermi level it is lowest (0.30) at the upper end of that range."]}, "run_times": {"this_property": ["Our DFT code, r²SCAN single point with density of states, 2 runs (10 atoms, 324 k-points, 1,792-point k-mesh for the density of states): 27 to 42 s each on 16 vCPUs (AMD EPYC).", "Of these, the runs added for the analysis of the shells (methods run: r²SCAN) used 7.2 vCPU-minutes.", "Of these, the runs added for the analysis of the Fermi level (methods run: r²SCAN) used 11 vCPU-minutes.", "A calculation may also rest on runs that weren't added for it."]}}